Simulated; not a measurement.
{"formula": "BaCuIn", "space_group": "Pnma", "property": "electric field gradients and quadrupole couplings", "method": {"name": "r²SCAN", "program": "dft", "known_error": "In our tests on 74 crystals, 83 quadrupole couplings of various elements lay typically 10% from the measured ones, and within 25% four times in five, though small ones can be far off."}, "notes": ["The gradients are for atoms at rest. Vzz is the tensor's principal value of largest size. A coupling is the size of eQVzz/h, for the isotope's tabulated quadrupole moment Q (Stone, IAEA, INDC(NDS)-0833, 2021).", "Spin–orbit coupling is left out, which can move the gradients at and beside In. In our tests it moved some heavy elements' by next to nothing, and Bi's in Bi₂Se₃ by over half."], "caution": "Some of these results are doubtful; see the notes after them.", "structure": {"cell": {"a": 7.82, "b": 4.923, "c": 8.376}, "sites": [["Ba", "4c", 0.0476, 0.25, 0.1629], ["Cu", "4c", 0.3003, 0.25, 0.8674], ["In", "4c", 0.1349, 0.25, 0.5638]], "relaxed_in": "r²SCAN", "starting_structure": "a calculated one from the Alexandria database"}, "values": {"sites": {"Ba": {"Vzz_1e21_V_per_m2": 5.84, "asymmetry": 0.05, "isotope": "137Ba", "quadrupole_coupling_size_MHz": 33.3, "highest_NQR_line_MHz": 16.7}, "Cu": {"Vzz_1e21_V_per_m2": 5.04, "asymmetry": 0.31, "Vzz_axis": "at 62° to its shortest bond (to In)", "isotope": "63Cu", "quadrupole_coupling_size_MHz": 26.8, "highest_NQR_line_MHz": 13.6}, "In": {"Vzz_1e21_V_per_m2": -11.2, "asymmetry": 0.38, "isotope": "115In", "quadrupole_coupling_size_MHz": 210, "highest_NQR_line_MHz": 34.5}}}, "ground_state": {"method": "r²SCAN", "program": "dft", "energy_above_hull_meV_per_atom": 110, "magnetic_order": "none"}, "notes_on_the_results": {"notes": ["By Löwdin's projections, Cu's d orbitals hold 9.76 electrons, and dxy + dx²−y² − (dxz + dyz)/2 − dz² is −0.01, with z along the axis of Vzz. These counts move charge from anions to cations, so they compare only between sites with like neighbours, and to about 0.03 electron. A positive imbalance makes Vzz more positive, but uneven p orbitals, which aren't counted, often outweigh it.", "At Ba and In, a coarser mesh of k-points may change the gradient by up to a quarter, or by 0.04 × 10²¹ V/m² where it is small."]}, "run_times": {"this_property": ["r²SCAN single point with electric field gradients, 2 runs (12 atoms): 14 s (280 k-points) and 21 s (600 k-points) on 16 vCPUs (Intel Xeon).", "r²SCAN single point (12 atoms, 280 k-points): 18 s on 16 vCPUs (Intel Xeon).", "Together these used 14 vCPU-minutes."]}}